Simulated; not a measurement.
{"series": "cyclo[CCH2CH2CHCHCH2CH2CH]* → cyclo[CCH2CH2CHCHCHCH2CH]* + H*, on the clean faces of conductors", "what_changes": "the face", "about": "These values are gathered from the members' own records, and the series may have further members that aren't given here. A pair of members is compared in the methods that have both. The methods disagree on it if two put it in opposite orders, each by more than any stated margin, and it's otherwise too close to tell if one is within that margin. Signs are counted likewise. A percentage is null where the mean size is within the margin. Agreement between methods doesn't show that they're right.", "quantities": [{"quantity": "the reaction's energy, in eV", "methods_and_checks": ["Plane-wave PAW DFT. rev-vdW-DF2 made the structures and vibrations, from starts that learned potentials proposed, and r²SCAN+rVV10, optB88-vdW and RPBE are single points on those structures. optB88-vdW is close kin to rev-vdW-DF2, so their agreement shows little, and RPBE has no dispersion, so it binds large fragments too weakly. A star marks what is adsorbed. Each fragment is alone in its cell on a clean face, where a film that grows is crowded and rough. Energies are electronic, with no zero-point energy unless they say so. Against 9 binding energies of H, O and small molecules on Ru, Rh and Ir, derived from measurements, the mean absolute error was 0.33 eV (29% of the mean size) in rev-vdW-DF2, 0.49 (43%) in r²SCAN+rVV10, 0.33 (29%) in optB88-vdW and 0.29 (25%) in RPBE. In rev-vdW-DF2, all of them were too strong. RPBE's error is mostly that of NH₃ and two alkanes, which it binds too weakly or not at all. In rev-vdW-DF2, 7 differences between them of over 0.2 eV (0.61 on average) were 25% off, and 100% had the right sign. So rev-vdW-DF2 missed our pass mark (0.2 eV and 25%, with differences under 50% off and 85% right in sign). Trends between faces are barely tested. No measured case had a halogen, a precursor or a large ligand, or was on Mo or a compound."], "members": [{"member": "Rh(211)", "rev-vdW-DF2": -0.31, "r²SCAN+rVV10": -0.32, "optB88-vdW": -0.29, "RPBE": -0.15}, {"member": "θ-CuAl₂(001)", "rev-vdW-DF2": 0.29, "r²SCAN+rVV10": 0.45, "optB88-vdW": 0.2, "RPBE": 0.36}], "agreement": {"margin": 0.05, "all methods but RPBE": {"on_each_member's_sign": {"agree": 2, "disagree": 0}, "on_each_pair's_order": {"agree": 1, "disagree": 0}}, "all methods": {"on_each_member's_sign": {"agree": 2, "disagree": 0}, "on_each_pair's_order": {"agree": 1, "disagree": 0}}, "r²SCAN+rVV10 against rev-vdW-DF2": {"on_each_member's_sign": {"agree": 2, "disagree": 0}, "on_each_pair's_order": {"agree": 1, "disagree": 0}, "mean_difference": 0.075, "mean_absolute_difference_as_percent_of_the_mean_size": 28.3, "mean_absolute_difference_in_changes_between_members_as_percent_of_their_mean_size": 28.3}, "optB88-vdW against rev-vdW-DF2": {"on_each_member's_sign": {"agree": 2, "disagree": 0}, "on_each_pair's_order": {"agree": 1, "disagree": 0}, "mean_difference": -0.035, "mean_absolute_difference_as_percent_of_the_mean_size": 18.3, "mean_absolute_difference_in_changes_between_members_as_percent_of_their_mean_size": 18.3}, "RPBE against rev-vdW-DF2": {"on_each_member's_sign": {"agree": 2, "disagree": 0}, "on_each_pair's_order": {"agree": 1, "disagree": 0}, "mean_difference": 0.115, "mean_absolute_difference_as_percent_of_the_mean_size": 38.3, "mean_absolute_difference_in_changes_between_members_as_percent_of_their_mean_size": 15.0}}}, {"quantity": "the barrier, as the rise from the reactants to the highest of them, the top and the products, in eV", "methods_and_checks": ["Plane-wave PAW DFT. rev-vdW-DF2 made the structures and vibrations, from starts that learned potentials proposed, and r²SCAN+rVV10, optB88-vdW and RPBE are single points on those structures. optB88-vdW is close kin to rev-vdW-DF2, so their agreement shows little, and RPBE has no dispersion, so it binds large fragments too weakly. A star marks what is adsorbed. Each fragment is alone in its cell on a clean face, where a film that grows is crowded and rough. Energies are electronic, with no zero-point energy unless they say so. Against 15 barriers of small molecules on Ru, Rh, Ir and NiAl, derived from measurements (three are those of functionals that match molecular beams, one of them RPBE), the mean absolute error was 0.41 eV (46% of the mean size) in rev-vdW-DF2, 0.50 (55%) in r²SCAN+rVV10, 0.35 (39%) in optB88-vdW and 0.16 (18%) in RPBE. On average rev-vdW-DF2 put the 7 from the gas 0.56 eV (77%) too low, the 5 splittings on the surface 0.29 eV (31%) too low and the 3 recombinations 0.28 eV (22%) too high. In rev-vdW-DF2, 29 differences between them of over 0.2 eV (0.87 on average) were 58% off, and 86% had the right sign. So rev-vdW-DF2 missed our pass mark (0.2 eV and 25%, with differences under 50% off and 85% right in sign). RPBE met it. Trends between faces are barely tested. No measured case had a halogen, a precursor or a large ligand, or was on Mo or a silicide."], "members": [{"member": "Rh(211)", "rev-vdW-DF2": 0.43, "r²SCAN+rVV10": 0.47, "optB88-vdW": 0.49, "RPBE": 0.58}, {"member": "θ-CuAl₂(001)", "rev-vdW-DF2": 1.19, "r²SCAN+rVV10": 1.35, "optB88-vdW": 1.18, "RPBE": 1.35}], "agreement": {"margin": 0.05, "all methods but RPBE": {"on_each_member's_sign": {"agree": 2, "disagree": 0}, "on_each_pair's_order": {"agree": 1, "disagree": 0}}, "all methods": {"on_each_member's_sign": {"agree": 2, "disagree": 0}, "on_each_pair's_order": {"agree": 1, "disagree": 0}}, "r²SCAN+rVV10 against rev-vdW-DF2": {"on_each_member's_sign": {"agree": 2, "disagree": 0}, "on_each_pair's_order": {"agree": 1, "disagree": 0}, "mean_difference": 0.1, "mean_absolute_difference_as_percent_of_the_mean_size": 12.3, "mean_absolute_difference_in_changes_between_members_as_percent_of_their_mean_size": 15.8}, "optB88-vdW against rev-vdW-DF2": {"on_each_member's_sign": {"agree": 2, "disagree": 0}, "on_each_pair's_order": {"agree": 1, "disagree": 0}, "mean_difference": 0.025, "mean_absolute_difference_as_percent_of_the_mean_size": 4.3, "mean_absolute_difference_in_changes_between_members_as_percent_of_their_mean_size": 9.2}, "RPBE against rev-vdW-DF2": {"on_each_member's_sign": {"agree": 2, "disagree": 0}, "on_each_pair's_order": {"agree": 1, "disagree": 0}, "mean_difference": 0.155, "mean_absolute_difference_as_percent_of_the_mean_size": 19.1, "mean_absolute_difference_in_changes_between_members_as_percent_of_their_mean_size": 1.3}}}]}